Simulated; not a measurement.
{"formula": "K5Ti2F12", "space_group": "P1", "property": "Bader charges", "method": {"name": "r²SCAN+U (U = 1.4 eV on Ti), with Bader's analysis of the density", "program": "our DFT code", "known_error": "In our tests on over 100 crystals, our DFT code's and VASP's mean charges of an element differed by 0.01 e in the median, and by about 0.3 e at most, in perchlorates, where our DFT code's match a calculation with all the electrons."}, "notes": ["Sites are numbered by element in the order of the structure's list, and are given only where an element's atoms differ by 0.05 e or more.", "A Bader charge is not an oxidation state: in a salt it's usually smaller, and in an alloy it also counts how the atoms share the space.", "Our own script averages the atoms' charges, and gives any maximum of the density on a bond between two like atoms of a non-metal or metalloid to those atoms.", "The remaining notes are on the crystal's structure and ground state.", "In our tests on five chlorides and bromides, the gap in r²SCAN with a U was up to 1.5 eV too narrow. We have tested no fluoride, whose gap may be several eV too narrow.", "r²SCAN+U can choose the wrong magnetic order, or give one to a crystal that really has none.", "A U can give moments to a compound with one d electron that really has none, as it does the metal SrVO₃, and VO₂, whose ions really pair."], "caution": "The crystal's structure or ground state is in some doubt; see the notes after the results.", "values": {"mean_charges_e": {"K": 0.91, "Ti": 2.39, "F": -0.78}, "charges_of_unlike_sites_e": {"Ti1": 2.58, "Ti2": 2.2, "F1": -0.73, "F2": -0.75, "F3": -0.82, "F4": -0.73, "F5": -0.75, "F6": -0.8, "F7": -0.81, "F8": -0.72, "F9": -0.81, "F10": -0.81, "F11": -0.74, "F12": -0.82}, "mean_basin_volumes_Å3": {"K": 19.7, "Ti": 7.2, "F": 16.8}}, "structure": {"cell": {"a": 5.948, "b": 6.892, "c": 8.619, "alpha": 93.61, "beta": 89.11, "gamma": 106.21}, "sites": [["K", "1a", 0, 0, 0], ["K", "1a", 0.0916, 0.2014, 0.4505], ["K", "1a", 0.2488, 0.5769, 0.1615], ["K", "1a", 0.5457, 0.1891, 0.7278], ["K", "1a", 0.7165, 0.7059, 0.439], ["Ti", "1a", 0.1819, 0.6513, 0.6935], ["Ti", "1a", 0.5529, 0.1123, 0.2286], ["F", "1a", 0.1078, 0.6732, 0.9032], ["F", "1a", 0.1088, 0.8989, 0.667], ["F", "1a", 0.2163, 0.9482, 0.2542], ["F", "1a", 0.237, 0.6184, 0.4797], ["F", "1a", 0.2425, 0.4014, 0.7234], ["F", "1a", 0.4662, 0.1543, 0.0191], ["F", "1a", 0.4765, 0.3648, 0.3032], ["F", "1a", 0.4956, 0.79, 0.7238], ["F", "1a", 0.6406, 0.8581, 0.1738], ["F", "1a", 0.6356, 0.0716, 0.4437], ["F", "1a", 0.8691, 0.5051, 0.6472], ["F", "1a", 0.8902, 0.267, 0.1975]], "relaxed_in": "r²SCAN+U (U = 1.4 eV on Ti)", "starting_structure": "a calculated one from the Alexandria database"}, "ground_state": {"method": "r²SCAN+U", "program": "our DFT code", "energy_above_hull_meV_per_atom": 38, "magnetic_order": "ferromagnetic", "kind_of_order_is_decided_in_this_method": false}, "notes_on_the_results": {"notes": ["The basins leave out 7% of the cell, where the density is under 0.001 electrons per bohr³.", "The remaining notes are on the crystal's structure and ground state.", "The magnetic order is undecided, since the lowest states are too close to rank with confidence."]}, "run_times": {"this_property": ["Our DFT code, r²SCAN+U single point with Bader charges (19 atoms, 144 k-points, spin-polarised): 57 s on 16 vCPUs (AMD EPYC)."]}}